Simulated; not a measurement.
{"formula": "Sr4As2Te", "space_group": "Fd-3m", "property": "electric field gradients and quadrupole couplings", "method": {"name": "r²SCAN+rVV10", "program": "dft", "known_error": "In our tests on 74 crystals, 83 quadrupole couplings of various elements lay typically 10% from the measured ones, and within 25% four times in five, though small ones can be far off."}, "notes": ["The gradients are for atoms at rest. Vzz is the tensor's principal value of largest size. A coupling is the size of eQVzz/h, for the isotope's tabulated quadrupole moment Q (Stone, IAEA, INDC(NDS)-0833, 2021).", "Spin–orbit coupling is left out, which can move the gradients at and beside Te. In our tests it moved some heavy elements' by next to nothing, and Bi's in Bi₂Se₃ by over half.", "The remaining notes are on the crystal's structure and ground state.", "The gap in r²SCAN+rVV10 is typically 20 to 30% too narrow, by our tests."], "values": {"sites": {"Sr": {"Vzz_1e21_V_per_m2": -2.23, "asymmetry": 0.0, "isotope": "87Sr", "quadrupole_coupling_size_MHz": 16.5, "highest_NQR_line_MHz": 2.74}, "As": {"Vzz_1e21_V_per_m2": -4.11, "asymmetry": 0.0, "Vzz_axis": "along ⟨111⟩", "isotope": "75As", "quadrupole_coupling_size_MHz": 30.9, "highest_NQR_line_MHz": 15.5}, "Te": {"Vzz_1e21_V_per_m2": 0.0}}}, "structure": {"origin_choice": 2, "cell": {"a": 13.2}, "sites": [["Sr", "32e", 0.2333, 0.2333, 0.2333], ["As", "16c", 0, 0, 0], ["Te", "8b", 0.375, 0.375, 0.375]], "relaxed_in": "r²SCAN+rVV10", "starting_structure": "a calculated one from the Alexandria database"}, "ground_state": {"method": "r²SCAN+rVV10", "program": "dft", "energy_above_hull_meV_per_atom": 102, "magnetic_order": "none"}, "notes_on_the_results": {"notes": ["Among the atoms of As, Vzz lies along 4 different directions.", "By Löwdin's projections, As's p orbital along the axis of Vzz holds 1.40 electrons, and the two across it 1.40 each on average. These counts move charge from anions to cations, so they compare only between sites with like neighbours, and to about 0.03 electron. In our tests an imbalance of under 0.2 electron followed the gradient poorly.", "The remaining notes are on the crystal's structure and ground state.", "The crystal's relaxation began in space group I4_1/amd with 14 atoms in the primitive cell, and ended within 0.03 Å of the higher symmetry of space group Fd-3m."]}, "run_times": {"this_property": ["r²SCAN+rVV10 single point with electric field gradients (14 atoms, 75 k-points): 31 s on 4 vCPUs (AMD EPYC).", "r²SCAN+rVV10 single point (14 atoms, 75 k-points): 51 s on 4 vCPUs (AMD EPYC).", "Together these used 5.5 vCPU-minutes."]}}